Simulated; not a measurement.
{"formula": "RbNbCl6", "space_group": "C2/c", "property": "spin–orbit splittings at the band edges", "method": {"name": "r²SCAN with spin–orbit coupling", "program": "dft", "known_error": "In our tests on 11 semiconductors with no atom heavier than tellurium, r²SCAN's split-off energies were typically 5% under the measured ones (in Carrier and Wei, arXiv:cond-mat/0403409), while its gaps are usually too narrow, and its spin splittings have had only one test against measurement (Sakano et al., arXiv:1205.3005)."}, "notes": ["The bands, and so the gap, were made self-consistent with spin–orbit coupling, with no atom moved.", "The crystal has an inversion, which with time reversal keeps every level twofold, so no band's spins are split.", "Coordinates of k are in the reciprocal axes of the conventional cell.", "The remaining notes are on the crystal's structure and ground state.", "The gap of a halide in r²SCAN+rVV10 is typically 25 to 35% too narrow, by our tests."], "structure": {"cell": {"a": 11.845, "b": 6.134, "c": 11.961, "beta": 101.54}, "sites": [["Rb", "4e", 0, 0.0978, 0.25], ["Nb", "4c", 0.25, 0.25, 0], ["Cl", "8f", 0.0775, 0.4018, 0.8945], ["Cl", "8f", 0.1464, 0.0632, 0.535], ["Cl", "8f", 0.2141, 0.4133, 0.1686]], "relaxed_in": "r²SCAN+rVV10", "starting_structure": "a calculated one from the Materials Project"}, "values": {"r²SCAN_gap_without_the_coupling_eV": 2.51, "r²SCAN_gap_with_the_coupling_eV": 2.49, "valence_top_at": "near k = (0, 0.17, 0)", "conduction_bottom_at": "zone-boundary point k = (0.5, 0.5, −0.5)", "valence_spin_splitting_meV": 0, "valence_spin_splitting_coefficient_α_eV_Å": 0, "conduction_spin_splitting_meV": 0, "conduction_spin_splitting_coefficient_α_eV_Å": 0}, "ground_state": {"method": "r²SCAN+rVV10", "program": "dft", "energy_above_hull_meV_per_atom": 0, "magnetic_order": "none"}, "notes_on_the_results": {"notes": ["Without the coupling, neither edge is a threefold level that lies clear of the other bands, so no split-off energy is given."]}, "run_times": {"this_property": ["r²SCAN single point, 2 runs (16 atoms): 6 s (24 k-points) and 12 s (98 k-points) on 4 vCPUs (AMD EPYC 9R45).", "r²SCAN single point with band energies, 3 runs (16 atoms, 24 k-points): from 11 s (bands at 30 k-points) to 19 s (bands at 80 k-points) on 4 vCPUs, summing to 48 s.", "r²SCAN+SOC single point with band energies (16 atoms, 24 k-points, with a search for the band edges over many further k-points): 30 s on 16 vCPUs (Intel Xeon).", "Together these used 12 vCPU-minutes."]}}